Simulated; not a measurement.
{"formula": "CoPtSe4", "space_group": "C2/m", "property": "orbital make-up of the electronic states", "method": {"name": "r²SCAN+rVV10, with Löwdin's projections of the states", "program": "our DFT code", "known_error": "In our tests on 61 crystals, our DFT code and VASP agreed within 0.05 eV on a centre and 1 point on a share nine times in ten, but another choice of orbitals often changes a share by 10 to 60% of itself, and typically moves a centre by 0.1 eV, or by 0.3 for an early metal's d and 0.7 for a metal's p."}, "notes": ["Our DFT code projects the states on free atoms' orbitals, made orthogonal by Löwdin's method, and our own script averages over energy, so counts and shares are approximate.", "A shell's centre is the mean energy of the middle 80% of its filled states, over all its element's atoms, and its marks are the means around their 10% and 90% points. Its count includes its share of the bonds, so a formally empty shell has one too.", "Energies are from the Fermi level, and states are counted down to −12 eV, or −17 for Se 4p. A shell may have gaps between its marks, so its centre is a mean and needn't be a level. Weight in a distant band can pull a mark far out, and the centre too.", "Densities of states are of both spins, and are converged to about 5%, except beside narrow peaks and in dips. Those at the Fermi level are averaged over about 0.1 eV, so beside a steep edge they take in its tail.", "The rest of the states lies in shells that aren't named, such as most elements' outer s, or in no orbital, as between the atoms. Most metals' empty p shells aren't projected on, so their neighbours' counts and shares take in part of that weight.", "These states are calculated without spin–orbit coupling, which would split Pt 5d and Se 4p."], "structure": {"cell": {"a": 11.855, "b": 3.623, "c": 6.297, "beta": 121.98}, "sites": [["Co", "2a", 0, 0, 0], ["Pt", "2d", 0, 0.5, 0.5], ["Se", "4i", 0.1257, 0, 0.4428], ["Se", "4i", 0.3777, 0, 0.0315]], "relaxed_in": "r²SCAN+rVV10", "starting_structure": "a calculated one from the Alexandria database"}, "values": {"filled_shells": {"Co 3d": {"electrons_per_atom": 7.7, "centre_eV": -1.6, "lower_mark_eV": -3.7, "upper_mark_eV": -0.6}, "Pt 5d": {"electrons_per_atom": 8.4, "centre_eV": -4.02, "lower_mark_eV": -6.0, "upper_mark_eV": -1.8}, "Se 4p": {"electrons_per_atom": 4.3, "centre_eV": -3.48, "lower_mark_eV": -6.2, "upper_mark_eV": -0.8}}, "states_at_the_fermi_level_per_eV_per_atom": 0.24, "mean_states_per_eV_per_atom_in_ranges_from_the_fermi_level": {"−1.5 to 0 eV": 1.0, "−0.3 to 0 eV": 0.39, "0 to 0.3 eV": 0.24, "0 to 1.5 eV": 0.29}, "shares_at_the_fermi_level_percent": {"Se 4p": 64, "Co 3d": 24, "Pt 5d": 7, "the rest": 5}, "states_at_the_fermi_level_per_eV_per_atom_of_its_element": {"Co 3d": 0.35, "Pt 5d": 0.094, "Se 4p": 0.23}}, "ground_state": {"method": "r²SCAN+rVV10", "program": "our DFT code", "energy_above_hull_meV_per_atom": 27, "magnetic_order": "none"}, "notes_on_the_results": {"notes": ["Within 1.5 eV of the Fermi level the density of states, per eV and atom and averaged over about 0.1 eV, is highest (1.46) at −1.25 eV. It stays above half of that from −1.63 to −0.33 eV, which reaches beyond those 1.5 eV. Within 1.5 eV of the Fermi level it is lowest (0.094) at +0.75 eV."]}, "run_times": {"this_property": ["Our DFT code, r²SCAN+rVV10 single point with density of states (6 atoms, 11×11×11 k-mesh, 21×21×21 k-mesh for the density of states): 70 s on 16 vCPUs (AMD EPYC)."]}}